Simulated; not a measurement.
{"formula": "CuCo2Cr6Se12", "space_group": "C2/m", "property": "magnetic ground state among collinear orders", "method": {"name": "r²SCAN", "program": "dft", "known_error": "On metals of V to Ni other than oxides and halides in our tests, it told rightly whether a magnet has a net moment or is an antiferromagnet in 82 of 96, made strong magnets' net moments 14% too large on average, and gave moments to 13 of 22 that have no magnetic order. Its competing phases and elements may have used any of our builds. Put on one zero, their energies agreed within 0.13 meV per atom in nine of ten, but about one magnetic run in fifty ended in another state."}, "notes": ["The moments are spins alone, and a site's is that within a sphere whose radius is about 0.4 of its atom's shortest bond.", "A label such as Cr1 counts that element's sites, in the structure's order.", "Plain r²SCAN's moments in the antiferromagnetic metals that we tested were about right where the measured ones are large, but 1 to 2 μB too high where those are about 2 μB or less. Plain r²SCAN also gives moments, small or large, to many metals that have no magnetic order.", "Without a U, r²SCAN can turn an insulating sulfide or selenide with moments into a metal, as r²SCAN did GaV₄S₈ in our tests, though most such metals had no gap in HSE06 either."], "caution": "Some of these results are doubtful; see the notes after them.", "structure": {"cell": {"a": 13.152, "b": 3.652, "c": 17.19, "beta": 103.88}, "sites": [["Cu", "2a", 0, 0, 0], ["Co", "4i", 0.3352, 0, 0.3331], ["Cr", "4i", 0.1693, 0, 0.4253], ["Cr", "4i", 0.1674, 0, 0.9091], ["Cr", "4i", 0.501, 0, 0.2442], ["Se", "4i", 0.0227, 0, 0.6548], ["Se", "4i", 0.0271, 0, 0.1528], ["Se", "4i", 0.3066, 0, 0.1831], ["Se", "4i", 0.3082, 0, 0.6754], ["Se", "4i", 0.3567, 0, 0.9912], ["Se", "4i", 0.3628, 0, 0.484]], "relaxed_in": "r²SCAN", "starting_structure": "a calculated one from the Materials Project"}, "values": {"magnetic_order": "antiferromagnetic", "kind_of_order_is_decided_in_this_method": false, "net_moment_μB_per_formula_unit": 0.0, "site_moments_μB": {"Cu": [0.16, -0.16], "Co": [2.34, -2.34], "Cr1": [2.81, -2.81], "Cr2": [2.85, -2.85], "Cr3": [2.84, -2.84], "Se1": [0.15, -0.15], "Se2": [0.16, -0.16], "Se3": [0.15, -0.15], "Se4": [0.15, -0.15], "Se5": [0.14, -0.14]}, "list_of_orders": [{"order": "the ground state's order (spins opposed in all of the Co–Cr3 pairs at 2.95 Å, all of the Co–Cr1 pairs at 2.99 Å, all of the Cr1–Cr1 pairs at 3.44 Å, none of the Cr2–Cr3 pairs at 3.52 Å, none of the Cr2–Cr2 pairs at 3.82 Å, all of the Co–Cr3 pairs at 4.69 Å and all of the Co–Cr1 pairs at 4.72 Å)", "energy_meV_per_magnetic_atom": -41}, {"order": "Co opposed to Cr (spins opposed in all of the Co–Cr3 pairs at 2.95 Å, all of the Co–Cr1 pairs at 2.99 Å, none of the Cr1–Cr1 pairs at 3.44 Å, none of the Cr2–Cr3 pairs at 3.52 Å, none of the Cr2–Cr2 pairs at 3.82 Å, all of the Co–Cr3 pairs at 4.69 Å and all of the Co–Cr1 pairs at 4.72 Å)", "energy_meV_per_magnetic_atom": -36}, {"order": "spins opposed in all of the Co–Cr3 pairs at 2.95 Å, all of the Co–Cr1 pairs at 2.99 Å, all of the Cr1–Cr1 pairs at 3.44 Å, none of the Cr2–Cr3 pairs at 3.52 Å, all of the Cr2–Cr2 pairs at 3.82 Å, all of the Co–Cr3 pairs at 4.69 Å and all of the Co–Cr1 pairs at 4.72 Å", "energy_meV_per_magnetic_atom": -34}, {"order": "parallel spins", "energy_meV_per_magnetic_atom": 0}]}, "ground_state": {"method": "r²SCAN", "program": "dft", "energy_above_hull_meV_per_atom": 50}, "notes_on_the_results": {"notes": ["By their coarse meshes of k-points, the list's energies can be several meV off.", "The magnetic order is undecided, since the lowest states are too close to rank with confidence. One of them has a net moment of 11.5 μB per formula unit, and the values are for another. Spins are opposed in all of the Co–Cr3 pairs at 2.95 Å and in all of the Co–Cr1 pairs at 2.99 Å.", "This is the lowest state found from 69 collinear starts. The list's distances and energies, per Co or Cr atom, are from rougher runs with fewer k-points, on one structure close to the final one. With the two compared states relaxed and with the full k-points, this state lies 31 meV per Co or Cr atom below parallel spins. The list leaves out further states, from −26 up."]}}